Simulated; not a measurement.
{"formula": "AgVF6", "space_group": "P4_2/mcm", "property": "orbital make-up of the electronic states", "method": {"name": "r²SCAN, with Löwdin's projections of the states", "program": "our DFT code", "known_error": "In our tests on 61 crystals, our DFT code and VASP agreed within 0.05 eV on a centre and 1 point on a share nine times in ten, but another choice of orbitals often changes a share by 10 to 60% of itself, and typically moves a centre by 0.1 eV, or by 0.3 for an early metal's d and 0.7 for a metal's p."}, "notes": ["Our DFT code projects the states on free atoms' orbitals, made orthogonal by Löwdin's method, and our own script averages over energy, so counts and shares are approximate.", "A shell's centre is the mean energy of the middle 80% of its filled states, over all its element's atoms, and its marks are the means around their 10% and 90% points. Its count includes its share of the bonds, so a formally empty shell has one too.", "What a shell has below the lowest energy that is counted, as in the 2s bands of N, O and F, is left out, so its count can be short.", "Energies are from the valence-band top, and states are counted down to −12 eV. A shell may have gaps between its marks, so its centre is a mean and needn't be a level. Weight in a distant band can pull a mark far out, and the centre too.", "The shares of the highest filled and the lowest empty state are means over any states that are degenerate with them. Those within 0.3 eV can differ, since a flatter band nearby can outweigh that state.", "The rest of the states lies in shells that aren't named, such as most elements' outer s, or in no orbital, as between the atoms. Most metals' empty p shells aren't projected on, so their neighbours' counts and shares take in part of that weight.", "The remaining notes are on the crystal's structure and ground state.", "r²SCAN puts Cu's and Ag's filled d levels too high, so such a compound's gap is typically 1 to 2 eV too narrow, and can close."], "caution": "The crystal's structure or ground state is in some doubt; see the notes after the results.", "values": {"filled_shells": {"Ag 4d": {"electrons_per_atom": 9.9, "centre_eV": -0.48, "lower_mark_eV": -1.8, "upper_mark_eV": -0.2}, "V 3d": {"electrons_per_atom": 2.6, "centre_eV": -5.55, "lower_mark_eV": -6.3, "upper_mark_eV": -3.3}, "F 2p": {"electrons_per_atom": 5.5, "centre_eV": -3.94, "lower_mark_eV": -5.8, "upper_mark_eV": -2.6}}, "shares_within_0.3_eV_of_the_valence_band_top_percent": {"Ag 4d": 87, "F 2p": 11, "V 3d": 1, "the rest": 1}, "shares_within_0.3_eV_of_the_conduction_band_bottom_percent": {"V 3d": 72, "F 2p": 24, "Ag 4d": 1, "the rest": 3}, "shares_of_the_highest_filled_state_percent": {"Ag 4d": 84, "F 2p": 15, "the rest": 1}, "shares_of_the_lowest_empty_state_percent": {"V 3d": 75, "F 2p": 21, "the rest": 3}}, "structure": {"cell": {"a": 4.79, "c": 9.139}, "sites": [["Ag", "2b", 0, 0, 0.25], ["V", "2c", 0.5, 0.5, 0], ["F", "4i", 0.236, 0.236, 0], ["F", "8o", 0.3128, 0.3128, 0.3624]], "relaxed_in": "r²SCAN", "starting_structure": "a guess, made by putting other elements into another crystal's structure, and relaxing or resizing it with learned potentials"}, "ground_state": {"method": "r²SCAN", "program": "our DFT code", "energy_above_hull_meV_per_atom": 7, "magnetic_order": "none"}, "notes_on_the_results": {"notes": ["The remaining notes are on the crystal's structure and ground state.", "The crystal lies 7 meV per atom above another structure of this formula, one from Alexandria in space group R-3."]}, "run_times": {"this_property": ["Our DFT code, r²SCAN single point with density of states (16 atoms, 108 k-points, 864-point k-mesh for the density of states): 12 s on 16 vCPUs (AMD EPYC)."]}}